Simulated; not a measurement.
{"formula": "Tl2UTe2Br2", "space_group": "P-1", "property": "refractive index and optical absorption", "method": {"name": "r²SCAN+rVV10 by independent particles, moved to HSE06's gap, without excitons, local fields, phonons or spin–orbit coupling", "program": "dft", "known_error": "We have no test on magnets, and in our tests on 54 other crystals with direct gaps over 1.2 eV, it missed the refractive index measured below the gap by 3% on average."}, "notes": ["Spin–orbit coupling, which is left out, splits a partly filled f shell, and may change the gap and this spectrum markedly.", "The onsets share the error of HSE06's gap. We have no test on such magnets, and in our tests on four magnetic dioxides of actinides HSE06 missed the measured gap by 0.3 eV on average.", "The remaining notes are on the crystal's structure and ground state.", "A partly filled 5f shell has several states in r²SCAN, and a calculation can end in one that is up to 0.1 eV per atom above the lowest, with another gap and another ranking of the magnetic orders. An order of the 5f electrons can distort a crystal far more here than it really does: in our tests it strained a cubic one by 3.5%.", "The ground state's moments on uranium are the spins alone, without the orbital moments that spin–orbit coupling brings. The real moments on uranium, and their order, may be quite different, or they may vanish.", "r²SCAN puts the filled 5f levels of uranium too high and the empty ones too low, so the real gap may be much wider than r²SCAN's.", "With spin–orbit coupling a gap in r²SCAN+rVV10 is usually too narrow, so it needn't be nearer the real one than the gap without.", "r²SCAN+rVV10 can choose the wrong magnetic order, or give one to a crystal that really has none."], "caution": "Some of these results are doubtful; see the notes after them.", "structure": {"cell": {"a": 5.982, "b": 7.606, "c": 11.452, "alpha": 76.56, "beta": 89.36, "gamma": 88.06}, "sites": [["Tl", "2i", 0.4405, 0.2792, 0.4293], ["Tl", "2i", 0.441, 0.7853, 0.922], ["U", "2i", 0.0003, 0.7493, 0.2497], ["Te", "1a", 0, 0, 0], ["Te", "1g", 0, 0.5, 0.5], ["Te", "2i", 0.4998, 0.2498, 0.7494], ["Br", "2i", 0.0559, 0.4538, 0.1523], ["Br", "2i", 0.0558, 0.9547, 0.6524]], "relaxed_in": "r²SCAN+rVV10", "starting_structure": "a calculated one from the Alexandria database"}, "values": {"refractive_index_at_long_wavelengths": 2.7, "electronic_permittivity": 7.31, "refractive_index_at_589_nm": 3.16, "refractive_index_at_589_nm_by_polarisation": {"at 25° from b": 2.7, "at 51° from c": 3.16, "at 34° from a": 3.57}, "birefringence_at_long_wavelengths": 0.393, "birefringence_at_589_nm": 0.865, "abbe_number": null, "onset_of_direct_absorption_at_1_per_μm_eV": 1.54, "onset_above_band_gap_eV": 0.05, "onset_of_direct_absorption_at_10_per_μm_eV": 2.32, "direct_absorption_at_589_nm_per_μm": 3.3, "efficiency_of_an_ideal_solar_cell_0.5_μm_thick_by_direct_absorption_percent": 29.9}, "ground_state": {"method": "r²SCAN+rVV10", "program": "dft", "energy_above_hull_meV_per_atom": 121, "magnetic_order": "antiferromagnetic"}, "notes_on_the_results": {"notes": ["Every transition is moved up by 0.71 eV, which makes the least direct gap 1.53 eV, as in HSE06. The band gap in HSE06 is 1.49 eV, and without phonons nothing is absorbed between the two.", "The transition across r²SCAN+rVV10's least direct gap is weak: its Kane energy 2|p|²/m is 0.15 eV, as a mean over polarisations. The first transition at that point whose mean Kane energy is 1 eV or more lies 2.08 eV higher.", "Some polarisation reaches 1 per μm at 1.53 eV, and at 1.67 eV all of them do, a spread of 0.14 eV. The first polarisation lies at 25° from a and the last at 28° from b, 81° apart.", "Up to 9 eV, the mean ε₂, smoothed by 0.1 eV, has peaks of 1.4 at 1.7 eV, 8.9 at 4.8 eV and 7.6 at 6.0 eV.", "Light of 589 nm lies above the direct gap, so the index there is the real part of a complex one, which we haven't tested and which can change fast with the wavelength. The mean index rises by 0.1819 from 656 to 486 nm, for an Abbe number of 12.0, which doesn't count, since the crystal absorbs at or near those wavelengths.", "Sunlight (AM1.5G) offers 29.2 mA/cm² above the band gap of 1.49 eV, of which a film 500 nm thick on a mirror, with no reflection at its front, absorbs 27.2. With only the radiative loss of a perfect absorber with that gap, a film's efficiency would be 29.9%.", "In a magnet one shift for all transitions is crude, and those within an ion's own shell, which colour many such crystals, are missing. Local fields would lower the index and the absorption most for light polarised perpendicular to its layers. In our tests on four layered semiconductors, that index less the one within the layers was 0.2 to 0.6 too high, so a large birefringence may be half the real one, and a small one many times too small or of the wrong sign. With Tl and uranium, spin–orbit coupling could lower the edge by anything from almost nothing to about 1.2 eV, and no value from this spectrum is corrected for that. If p, d or f levels of Tl, uranium and Te form a band edge, spin–orbit coupling mixes them, which can brighten a weak or forbidden transition, though not one that parity forbids, and can shrink the spread between polarisations. r²SCAN+rVV10 misplaces the f levels of uranium, so the transitions from or to them are unreliable.", "The remaining notes are on the crystal's structure and ground state.", "The crystal's relaxation began in space group I4/mmm with 7 atoms in the primitive cell, and didn't keep that symmetry.", "The ground state's band edges weren't searched for again with spin–orbit coupling, so its gap with that may be too wide."]}, "run_times": {"this_property": ["HSE06 single point with band energies, 2 runs (28 atoms, 8 k-points, bands at 5 k-points, spin-polarised): 2.5 to 5.4 h each on 32 vCPUs (AMD EPYC).", "PBEsol+U single point, 2 runs (28 atoms, 4 k-points, spin-polarised): 38 s to 5.6 min each on 4 vCPUs (AMD EPYC).", "PBEsol+U search for the lowest filling of the orbitals (28 atoms, 4 k-points, spin-polarised, light settings): 7.9 min on 4 vCPUs (AMD EPYC).", "r²SCAN+rVV10 single point with independent-particle optics, with its SCF unconverged, 2 runs (28 atoms, 45 k-points, spin-polarised): 7.9 min (1 k-point for the optics, 95 empty bands) and 8.4 min (219 empty bands) on 16 vCPUs (AMD EPYC).", "r²SCAN+rVV10 single point with independent-particle optics, 2 runs (28 atoms, 45 k-points, spin-polarised): 12 min (1 k-point for the optics, 95 empty bands) and 40 min (219 empty bands, k·p interpolation between the k-points) on 32 vCPUs.", "Together these used 288 vCPU-hours."]}}